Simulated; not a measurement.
{"formula": "Sr3MgZn", "space_group": "Cmcm", "property": "orbital make-up of the electronic states", "method": {"name": "r²SCAN, with Löwdin's projections of the states", "program": "our DFT code", "known_error": "In our tests on 61 crystals, our DFT code and VASP agreed within 0.05 eV on a centre and 1 point on a share nine times in ten, but another choice of orbitals often changes a share by 10 to 60% of itself, and typically moves a centre by 0.1 eV, or by 0.3 for an early metal's d and 0.7 for a metal's p."}, "notes": ["Our DFT code projects the states on free atoms' orbitals, made orthogonal by Löwdin's method, and our own script averages over energy, so counts and shares are approximate.", "A shell's centre is the mean energy of the middle 80% of its filled states, over all its element's atoms, and its marks are the means around their 10% and 90% points. Its count includes its share of the bonds, so a formally empty shell has one too.", "In our tests against measurement (in arXiv:1505.05245 and arXiv:2007.11150), r²SCAN put the d states of Zn and Cd 1.6 to 3.2 eV too high.", "Energies are from the Fermi level, and states are counted down to −17 eV. A shell may have gaps between its marks, so its centre is a mean and needn't be a level. Weight in a distant band can pull a mark far out, and the centre too.", "Densities of states are of both spins, and are converged to about 5%, except beside narrow peaks and in dips. Those at the Fermi level are averaged over about 0.1 eV, so beside a steep edge they take in its tail.", "The rest of the states lies in shells that aren't named, such as most elements' outer s, or in no orbital, as between the atoms. Most metals' empty p shells aren't projected on, so their neighbours' counts and shares take in part of that weight.", "The empty d shell of Sr is projected on for the shares, and not for the counts.", "The d shell of Sr is wide enough to take in part of the neighbours' states, so its weight at the Fermi level can be too high."], "structure": {"cell": {"a": 5.765, "b": 22.575, "c": 5.765}, "sites": [["Sr", "4c", 0, 0.0728, 0.25], ["Sr", "4c", 0, 0.2497, 0.25], ["Sr", "4c", 0, 0.4261, 0.25], ["Mg", "4c", 0, 0.8397, 0.25], ["Zn", "4c", 0, 0.6602, 0.25]], "relaxed_in": "r²SCAN", "starting_structure": "a calculated one from the Alexandria database"}, "values": {"filled_shells": {"Zn 3d": {"electrons_per_atom": 10.0, "centre_eV": -7.04, "lower_mark_eV": -7.1, "upper_mark_eV": -7.0}}, "states_at_the_fermi_level_per_eV_per_atom": 0.8, "mean_states_per_eV_per_atom_in_ranges_from_the_fermi_level": {"−1.5 to 0 eV": 0.67, "−0.3 to 0 eV": 0.89, "0 to 0.3 eV": 0.82, "0 to 1.5 eV": 0.83}, "shares_at_the_fermi_level_percent": {"Sr 4d": 67, "the rest": 33}, "states_at_the_fermi_level_per_eV_per_atom_of_its_element": {"Sr 4d": 0.9, "Zn 3d": 0.004}}, "ground_state": {"method": "r²SCAN", "program": "our DFT code", "energy_above_hull_meV_per_atom": 59, "magnetic_order": "none"}, "notes_on_the_results": {"notes": ["Within 1.5 eV of the Fermi level the density of states, per eV and atom and averaged over about 0.1 eV, is highest (1.18) at +1.30 eV. Within 1.5 eV of the Fermi level it is lowest (0.38) at the lower end of that range."]}, "run_times": {"this_property": ["Our DFT code, r²SCAN single point with density of states, 2 runs (10 atoms, 294 k-points, 12×12×12 k-mesh for the density of states): 51 to 61 s each on 16 vCPUs (AMD EPYC).", "Of these, the runs added for the analysis of the shells (methods run: r²SCAN) used 14 vCPU-minutes.", "Of these, the runs added for the analysis of the Fermi level (methods run: r²SCAN) used 16 vCPU-minutes.", "A calculation may also rest on runs that weren't added for it."]}}